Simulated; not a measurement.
{"material": "amorphous SiO₂/largely crystalline HfO₂ with an oxide layer of 50% Be and 50% Ho, at 10.9×10¹⁴ cations/cm²", "family": "thinner and thicker dipole layers between amorphous silica and largely crystalline hafnia", "design": {"dopant": "Ho", "codopant": "Be", "share": 50, "cations": 12}, "added_cations_1e14_per_cm2": {"Be": 5.44, "Ho": 5.44}, "method": "Learned potentials made this structure. NEP89 quenched the two films, and PET-MAD relaxed them, and then, with every mass set to 25 u, melted the middle of the stack at 5000 K, held it at 3200 K for 4.5 ps, cooled it to 1400 K in 9 ps and then to 100 K, and relaxed it. r²SCAN in our DFT code at 500 eV (PAW, Γ point, dipole correction) then relaxed it for up to 12 steps, towards 0.12 eV/Å. Atoms tagged 0 stayed where the potentials put them, and those tagged 2 moved as one body. The undoped stacks' and crystalline oxides' values were calculated beforehand in our DFT code, with the same PAW files. A threshold shift is the vacuum step of a blank, which is the same stack with a layer of HfO₂, less this stack's. The learned potential is poor for open 4f shells, so it melted Y in place of Ho, and only the DFT relaxation tells the two apart. There Ho is trivalent, with its 4f electrons held in the core, so their levels are left out of the gap. The blank's layer has as many cations as this one. What HSE06 adds to the blank is taken from a blank with eight. No cell was tested for whether bonds still join the silica to the hafnia.", "check_against_measurements": "At this dose the method failed its check. With La, Al and Y, mean shifts from the blank were 0.37 V off, where predicting no shift gives 0.29, though the three came out in the measured order. From the stack with no layer, which wasn't the check's zero, they were 0.20 V off. The measured values were interpolated or scaled from other doses, and the other elements and quantities are unchecked at this one. No measured shift was compared for Be. No measured shift was compared for Ho.", "limits": "There is no silicon channel, gate metal or fixed charge, and the layer was put at the interface by hand. The potentials have no explicit long-range electrostatics. PET-MAD's energies favour large dipoles more than r²SCAN's do, so it probably exaggerates differences between layers. The slab's free faces can set its gap. The melt's height is fixed by an assumed volume for each oxide, which the added thickness mostly repeats.", "note": "This is one small glass. Its step scatters from glass to glass by 0.6 to 1.2 V, depending on the layer, so only the mean of many is a prediction. A state's shares are as our DFT code divides it among the atoms, and another division would give other shares.", "caution": "Some of these results are doubtful; see the notes after them.", "zero_of_the_shifts": "The blank only adds HfO₂ to HfO₂, which should shift nothing, yet its vacuum step lies 0.41 ± 0.05 V from that of the stack with no layer, for an unknown cause. So the zero of these shifts is unsure by about that much, and those from the blank were mostly more negative than the measured ones. This layer's mean shift is negative from the blank and positive from the stack with no layer, so the calculation doesn't show which way it moves a threshold.", "threshold_shift_of_all_cells_V": {"mean": -0.375, "standard_error": 0.075, "cells": 128, "mean_from_the_stack_with_no_layer": 0.035}, "r2SCAN": {"vacuum_step_hafnia_less_silica_eV": -0.487, "slab_gap_eV": 3.817, "highest_filled_state_shares": {"O": 0.95, "Si": 0.0, "Hf": 0.04, "Ho": 0.0, "Be": 0.01}, "lowest_empty_state_shares": {"O": 0.62, "Si": 0.29, "Hf": 0.01, "Ho": 0.07, "Be": 0.01}, "threshold_shift_V": -1.403, "largest_force_left_eV_per_angstrom": 0.109, "dopants": {"Be": {"effective_coordination_number": 3.66, "oxygen_bond_angstrom": 1.624, "share_of_its_oxygens_on_Si": 0.26, "share_of_its_oxygens_on_Hf": 0.63}, "Ho": {"effective_coordination_number": 5.11, "oxygen_bond_angstrom": 2.246, "share_of_its_oxygens_on_Si": 0.39, "share_of_its_oxygens_on_Hf": 0.61}}, "Si_O_Si_bridges": 42, "oxygens_on_one_Si": 12, "O_O_bonds": 0}, "structure_from_the_learned_potentials": {"cell_angstrom": [10.5, 10.5, 29.0], "elements": "O Si O O O O O O Si Si O O O Si O O O Si O O Si O O O Si Si O Si Si Si Si O O O O O O Si Si O Si O Si O O O O O Si Si O O O Si O O O Si O O Si O Si O O Si Si O O O O O Hf O O O Hf O O O O O O O O O Hf O Hf O O O O O O O Hf O O O O O Hf O Hf O O O Hf O Hf Hf Hf O O O Hf O Hf Hf O O O Hf Hf O Hf O Hf O O Hf O O O Hf O Hf Hf Hf O Hf O O O Ho O Be O O O O Ho Be Be Be Be O Ho O Ho O O O O Ho O Ho O Be O", "tags": "110000110001111101010001101100011000100010010101110001001001010101101000212111222211222212122122111221111212222212121111211221222122111112122111111111111111111111111111111", "positions_angstrom": [[1.259, 5.937, 10.13], [0.592, 1.557, 9.366], [7.84, 9.416, 5.772], [8.157, 5.403, 7.561], [1.144, 0.239, 6.018], [3.814, 4.537, 5.759], [7.334, 8.979, 10.307], [6.552, 0.898, 9.897], [5.002, 1.686, 6.294], [2.759, 5.348, 6.721], [5.724, 2.92, 5.548], [9.131, 3.705, 15.401], [4.756, 9.441, 10.36], [6.174, 2.97, 16.75], [6.74, 6.795, 12.206], [4.166, 7.146, 11.804], [7.448, 3.324, 9.069], [9.321, 4.327, 11.523], [1.737, 1.59, 8.14], [8.641, 9.557, 16.21], [8.158, 5.497, 5.933], [0.932, 2.723, 5.82], [3.029, 6.828, 6.14], [9.136, 4.944, 10.035], [1.007, 7.474, 10.724], [9.995, 9.21, 8.824], [10.188, 8.303, 10.183], [1.444, 4.386, 10.617], [6.322, 9.556, 6.338], [4.019, 7.942, 6.756], [8.679, 4.283, 8.611], [5.461, 5.761, 10.031], [0.794, 7.32, 12.318], [1.177, 5.092, 6.62], [6.14, 9.698, 7.955], [0.122, 8.522, 5.775], [10.418, 2.063, 13.46], [4.744, 5.787, 8.618], [5.435, 4.437, 6.002], [9.903, 0.354, 8.873], [5.422, 6.112, 11.621], [5.652, 0.36, 5.677], [0.051, 3.935, 6.398], [5.1, 4.67, 12.329], [9.838, 3.474, 7.793], [5.104, 2.997, 10.256], [8.956, 8.503, 7.811], [0.501, 1.136, 11.022], [9.718, 1.499, 12.088], [6.156, 2.312, 9.229], [4.578, 7.365, 8.192], [5.369, 8.294, 5.924], [9.338, 4.465, 5.444], [3.686, 8.651, 11.288], [8.583, 6.984, 5.533], [2.973, 9.179, 6.665], [0.822, 3.19, 9.705], [1.333, 9.26, 6.622], [5.412, 1.902, 7.839], [2.896, 3.997, 11.149], [9.041, 8.372, 6.189], [7.043, 1.862, 15.905], [1.845, 1.586, 6.521], [8.853, 0.253, 12.523], [5.596, 4.886, 7.565], [4.335, 3.387, 11.629], [6.203, 9.821, 9.589], [3.397, 1.702, 6.111], [2.333, 8.369, 10.441], [3.217, 5.222, 8.304], [0.969, 8.95, 8.179], [6.674, 5.241, 5.304], [6.588, 7.676, 23.27], [1.445, 9.625, 18.655], [0.044, 5.937, 23.643], [1.296, 6.099, 19.363], [8.406, 9.552, 18.26], [9.469, 2.463, 20.136], [2.486, 9.433, 23.69], [5.291, 9.424, 23.64], [2.805, 4.178, 21.866], [0.085, 4.189, 21.68], [4.422, 9.25, 19.999], [6.526, 5.452, 19.304], [2.487, 5.927, 23.684], [8.06, 0.679, 21.879], [6.586, 0.676, 23.266], [7.732, 9.429, 23.696], [0.306, 4.364, 19.637], [0.091, 0.68, 21.683], [7.289, 7.874, 18.827], [0.036, 2.44, 23.634], [2.81, 0.678, 21.875], [3.409, 4.067, 18.216], [5.341, 7.67, 21.681], [8.063, 7.683, 21.885], [2.378, 10.303, 16.785], [6.947, 5.862, 14.649], [8.853, 7.578, 13.641], [5.334, 4.175, 21.674], [2.48, 2.432, 23.685], [9.6, 0.814, 17.906], [5.071, 0.552, 19.256], [4.132, 5.972, 20.067], [0.325, 4.05, 14.317], [0.093, 7.694, 21.69], [4.766, 2.961, 15.87], [8.057, 4.184, 21.873], [3.925, 5.927, 22.157], [7.728, 2.429, 23.685], [9.175, 5.933, 22.169], [1.337, 4.181, 23.263], [2.825, 3.677, 16.293], [5.34, 0.672, 21.679], [9.585, 9.543, 20.003], [5.29, 5.92, 23.635], [5.348, 7.478, 19.419], [6.717, 4.512, 16.684], [0.569, 7.934, 19.529], [8.243, 6.034, 18.466], [5.286, 2.428, 23.632], [3.47, 5.507, 15.381], [3.639, 0.119, 14.912], [1.343, 7.683, 23.273], [1.337, 0.682, 23.268], [5.034, 7.103, 17.488], [3.926, 9.428, 22.162], [7.732, 5.926, 23.694], [9.17, 2.433, 22.16], [9.338, 5.966, 20.11], [0.042, 9.441, 23.654], [3.921, 2.429, 22.155], [4.011, 2.297, 19.974], [8.87, 5.954, 16.443], [6.894, 0.086, 18.874], [5.225, 6.368, 15.699], [9.474, 4.308, 18.173], [6.583, 4.177, 23.262], [0.155, 1.008, 19.574], [9.179, 9.433, 22.174], [2.811, 7.681, 21.878], [4.982, 4.181, 19.515], [1.424, 2.631, 19.501], [0.941, 0.577, 15.454], [0.433, 6.078, 14.359], [7.559, 9.018, 12.436], [1.611, 8.453, 15.759], [7.731, 6.313, 13.373], [2.128, 3.123, 14.4], [4.183, 10.467, 17.636], [8.852, 2.771, 11.498], [4.523, 7.89, 14.668], [9.919, 7.799, 15.759], [2.798, 2.61, 18.747], [4.463, 9.349, 13.984], [10.074, 6.699, 13.145], [9.827, 4.534, 16.684], [8.887, 5.258, 12.757], [2.435, 7.263, 14.182], [9.762, 7.757, 18.047], [9.305, 1.16, 15.776], [0.877, 4.336, 16.309], [5.886, 2.652, 18.314], [5.884, 9.924, 13.538], [4.188, 2.169, 12.679], [5.393, 1.336, 14.391], [0.447, 4.297, 11.949], [2.066, 1.064, 13.644], [2.44, 1.869, 17.31], [7.838, 4.992, 15.637], [3.271, 9.328, 12.727]]}, "structure_after_r2SCAN": {"cell_angstrom": [10.5, 10.5, 29.0], "elements": "O Si O O O O O O Si Si O O O Si O O O Si O O Si O O O Si Si O Si Si Si Si O O O O O O Si Si O Si O Si O O O O O Si Si O O O Si O O O Si O O Si O Si O O Si Si O O O O O Hf O O O Hf O O O O O O O O O Hf O Hf O O O O O O O Hf O O O O O Hf O Hf O O O Hf O Hf Hf Hf O O O Hf O Hf Hf O O O Hf Hf O Hf O Hf O O Hf O O O Hf O Hf Hf Hf O Hf O O O Ho O Be O O O O Ho Be Be Be Be O Ho O Ho O O O O Ho O Ho O Be O", "tags": "110000110001111101010001101100011000100010010101110001001001010101101000212111222211222212122122111221111212222212121111211221222122111112122111111111111111111111111111111", "positions_angstrom": [[1.293, 5.932, 10.037], [0.607, 1.541, 9.354], [7.84, 9.416, 5.772], [8.157, 5.403, 7.561], [1.144, 0.239, 6.018], [3.814, 4.537, 5.759], [7.495, 9.052, 10.228], [6.56, 0.921, 9.9], [5.002, 1.686, 6.294], [2.759, 5.348, 6.721], [5.724, 2.92, 5.548], [9.375, 3.67, 15.231], [4.864, 9.391, 10.322], [6.46, 2.908, 16.512], [6.834, 6.825, 12.117], [4.211, 7.124, 11.777], [7.448, 3.324, 9.069], [9.404, 4.302, 11.484], [1.737, 1.59, 8.14], [8.911, 9.519, 15.973], [8.158, 5.497, 5.933], [0.932, 2.723, 5.82], [3.029, 6.828, 6.14], [9.18, 4.928, 10.01], [1.094, 7.472, 10.639], [9.995, 9.21, 8.824], [10.243, 8.294, 10.17], [1.511, 4.392, 10.55], [6.322, 9.556, 6.338], [4.019, 7.942, 6.756], [8.679, 4.283, 8.611], [5.514, 5.786, 9.999], [0.954, 7.312, 12.229], [1.177, 5.092, 6.62], [6.14, 9.698, 7.955], [0.122, 8.522, 5.775], [10.635, 2.021, 13.384], [4.744, 5.787, 8.618], [5.435, 4.437, 6.002], [9.903, 0.354, 8.873], [5.502, 6.128, 11.587], [5.652, 0.36, 5.677], [0.051, 3.935, 6.398], [5.187, 4.682, 12.286], [9.838, 3.474, 7.793], [5.109, 3.059, 10.176], [8.956, 8.503, 7.811], [0.581, 1.083, 10.978], [9.846, 1.469, 12.077], [6.164, 2.32, 9.213], [4.578, 7.365, 8.192], [5.369, 8.294, 5.924], [9.338, 4.465, 5.444], [3.76, 8.63, 11.22], [8.583, 6.984, 5.533], [2.973, 9.179, 6.665], [0.863, 3.175, 9.691], [1.333, 9.26, 6.622], [5.412, 1.902, 7.839], [2.96, 4.042, 11.12], [9.041, 8.372, 6.189], [7.309, 1.803, 15.639], [1.845, 1.586, 6.521], [8.956, 0.266, 12.582], [5.596, 4.886, 7.565], [4.401, 3.416, 11.582], [6.283, 9.836, 9.577], [3.397, 1.702, 6.111], [2.433, 8.343, 10.332], [3.217, 5.222, 8.304], [0.969, 8.95, 8.179], [6.674, 5.241, 5.304], [6.928, 7.63, 23.015], [1.754, 9.569, 18.43], [0.384, 5.891, 23.389], [1.612, 6.048, 19.063], [8.706, 9.51, 18.029], [9.779, 2.404, 19.877], [2.826, 9.387, 23.436], [5.631, 9.378, 23.385], [3.145, 4.132, 21.612], [0.425, 4.143, 21.425], [4.745, 9.213, 19.76], [6.843, 5.418, 19.095], [2.827, 5.881, 23.43], [8.401, 0.633, 21.624], [6.927, 0.63, 23.012], [8.073, 9.383, 23.442], [0.622, 4.323, 19.378], [0.432, 0.634, 21.428], [7.58, 7.834, 18.557], [0.377, 2.394, 23.379], [3.15, 0.632, 21.621], [3.719, 4.016, 17.977], [5.682, 7.624, 21.427], [8.403, 7.637, 21.631], [2.67, 10.25, 16.606], [7.142, 5.86, 14.514], [9.033, 7.568, 13.503], [5.674, 4.129, 21.419], [2.821, 2.386, 23.431], [9.913, 0.756, 17.653], [5.384, 0.52, 19.016], [4.449, 5.92, 19.82], [0.583, 4.002, 14.195], [0.433, 7.648, 21.436], [5.045, 2.915, 15.635], [8.397, 4.138, 21.619], [4.265, 5.881, 21.902], [8.068, 2.383, 23.43], [9.515, 5.887, 21.915], [1.677, 4.135, 23.009], [3.107, 3.622, 16.085], [5.68, 0.626, 21.424], [9.895, 9.496, 19.756], [5.63, 5.874, 23.381], [5.66, 7.445, 19.203], [6.992, 4.446, 16.499], [0.866, 7.86, 19.286], [8.537, 5.997, 18.243], [5.626, 2.382, 23.378], [3.678, 5.47, 15.164], [3.914, 0.123, 14.74], [1.683, 7.637, 23.019], [1.678, 0.636, 23.013], [5.261, 7.053, 17.298], [4.266, 9.382, 21.907], [8.073, 5.88, 23.44], [9.51, 2.387, 21.905], [9.686, 5.968, 19.857], [0.383, 9.395, 23.4], [4.261, 2.383, 21.901], [4.309, 2.254, 19.723], [9.136, 5.918, 16.228], [7.205, 0.047, 18.632], [5.415, 6.366, 15.509], [9.734, 4.261, 17.972], [6.923, 4.131, 23.007], [0.463, 0.966, 19.328], [9.519, 9.387, 21.919], [3.151, 7.635, 21.624], [5.302, 4.145, 19.273], [1.729, 2.599, 19.249], [1.202, 0.494, 15.266], [0.635, 6.037, 14.214], [7.736, 8.994, 12.351], [1.857, 8.397, 15.56], [7.89, 6.335, 13.25], [2.367, 3.055, 14.216], [4.496, 10.404, 17.408], [8.965, 2.739, 11.495], [4.696, 7.888, 14.509], [10.184, 7.773, 15.577], [3.117, 2.566, 18.522], [4.623, 9.35, 13.858], [10.245, 6.666, 13.043], [10.074, 4.486, 16.495], [8.98, 5.267, 12.669], [2.639, 7.198, 14.018], [10.06, 7.727, 17.794], [9.569, 1.083, 15.558], [1.141, 4.278, 16.156], [6.184, 2.575, 18.072], [6.033, 9.869, 13.321], [4.327, 2.137, 12.552], [5.657, 1.303, 14.16], [0.534, 4.302, 11.89], [2.298, 0.989, 13.499], [2.737, 1.81, 17.089], [8.076, 4.978, 15.462], [3.348, 9.338, 12.63]]}, "notes_on_the_results": {"known_limit": "Where our DFT code holds a lanthanide's 4f shell in the core, it uses pslibrary's PAW files with an added f projector. That projector was set by agreement with VASP, so a repeat in VASP isn't wholly independent. "}, "run_times": ["melt and quench of 2 cells with the learned potential PET-MAD, 64 runs (171 atoms): 2,297 to 5,352 s each on 4 vCPUs (AMD EPYC, Intel Xeon).", "r²SCAN relaxation in our DFT code, 128 runs (171 atoms): 134 to 730 s each on 16 vCPUs (AMD EPYC, Intel Xeon).", "HSE06 single point in our DFT code, 4 runs (171 atoms): 404 to 484 s each on 16 vCPUs (AMD EPYC)."]}